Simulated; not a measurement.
{"formula": "La5Ru19P12", "space_group": "P-62m", "property": "surface energy and work function", "of": {"face": "(2 1 -3 0)", "terminations": ["LaRu, with RuP at 0.34 Å beneath it as cut", "LaP, with Ru at 0.23 Å beneath it as cut"]}, "method": {"name": "r²SCAN on a slab", "program": "dft", "known_error": "In our r²SCAN tests, work functions were 0.2 eV too low on average and up to 0.7 (37 faces of 16 crystals), and five elements' mean surface energies within 21% of measurement; compounds' are untested."}, "notes": ["The surface stress is rough: in our test on one face of a metal, it went from 0.8 to 1.9 N/m with the mesh and the thickness.", "The slab's two sides differ, so its energy and stress are their means, and any pair of numbers is in the order of the terminations.", "The slab is bare and stoichiometric. A learned potential (PET-OMat) chose its cut and starting positions, from which r²SCAN relaxed it, with its middle held. A reconstruction may have been missed, and no other thickness was tried."], "caution": "Some of these results are doubtful; see the notes after them.", "structure": {"cell": {"a": 12.625, "c": 4.026}, "sites": [["La", "2c", "1/3", "2/3", 0], ["La", "3g", 0.1832, 0, 0.5], ["Ru", "1a", 0, 0, 0], ["Ru", "3f", 0.5554, 0, 0], ["Ru", "3g", 0.7138, 0, 0.5], ["Ru", "6j", 0.1848, 0.8057, 0], ["Ru", "6k", 0.1237, 0.4919, 0.5], ["P", "3f", 0.3774, 0, 0], ["P", "3f", 0.81, 0, 0], ["P", "6k", 0.1708, 0.6965, 0.5]], "relaxed_in": "r²SCAN", "starting_structure": "a calculated one from the Materials Project", "slab": {"atoms": 108, "thickness_A": 12.4, "surface_cell": {"a": 4.03, "b": 33.4, "gamma": 90.0}}}, "values": {"mean_surface_energy_J_per_m2": 1.92, "work_function_eV": [3.68, 3.37], "mean_tensile_surface_stress_averaged_over_directions_N_per_m": 1.2, "outer_atoms_move_out_from_slab_middle_A": [{"Ru": 0.17, "La": 0.05}, {"P": -0.44, "La": -0.16}]}, "ground_state": {"method": "r²SCAN", "program": "dft", "energy_above_hull_meV_per_atom": 4, "magnetic_order": "none"}, "notes_on_the_results": {"notes": ["Relaxing forms new La–Ru bonds of 2.46 Å in place of severed ones.", "It moves Ru atoms by up to 1.3 Å, so the values are of a face that has rearranged, and may no longer end as it was cut.", "The cut breaks 17.1 La–Ru (3.07 to 3.40 Å), 13.4 Ru–P (2.25 to 2.83 Å), 12.6 Ru–Ru (2.71 to 2.90 Å), 8.9 La–P (3.03 to 3.17 Å) and 1.5 La–La (4.01 Å) bonds per nm², for the two new faces together.", "Another cut of this face gives 1.87 J/m², as the mean of its two sides."]}, "run_times": {"this_property": ["The learned potential PET-OMat, first guess at the structure, which DFT may not use (36 atoms): 17 s on 4 vCPUs (Intel Xeon).", "The learned potential PET-OMat, screening and relaxations of candidate slabs, 4 runs: from 73 s (at most 112 atoms, 1 face) to 4.2 min (at most 112 atoms, 6 faces) on 16 vCPUs (AMD EPYC), summing to 9.6 min.", "r²SCAN relaxation in a fixed cell (36 atoms, 27 k-points, cell with vacuum, 7 steps): 49 s on 16 vCPUs (AMD EPYC).", "r²SCAN single point, 10 runs: from 76 s (36 atoms, 70 k-points, cell with vacuum) to 11 min (108 atoms, 28 k-points, cell with vacuum) on 16 vCPUs (Intel Xeon), summing to 45 min.", "r²SCAN relaxation in a fixed cell, 5 runs (cell with vacuum): from 3.0 min (72 atoms, 18 k-points, 7 steps) to 29 min (108 atoms, 18 k-points, 8 steps) on 16 vCPUs (Intel Xeon), summing to 65 min.", "Together these used 32 vCPU-hours.", "These runs were for 6 cuts of its faces together."]}}